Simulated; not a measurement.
{"formula": "ZrTi4Rh", "space_group": "C2/m", "property": "magnetic ground state among collinear orders", "method": {"name": "r²SCAN", "program": "dft", "known_error": "On metals with no moment on V to Ni or in an f shell in our tests, it told rightly whether a magnet has a net moment or is an antiferromagnet in 4 of 7, gave moments to 7 of 18 that have no magnetic order, and made weak magnets' moments several times too large. Its competing phases and elements may have used any of our builds. Put on one zero, their energies agreed within 0.13 meV per atom in nine of ten, but about one magnetic run in fifty ended in another state."}, "notes": ["The moments are spins alone, and a site's is that within a sphere whose radius is about 0.4 of its atom's shortest bond.", "A label such as Ti1 counts that element's sites, in the structure's order."], "caution": "Some of these results are doubtful; see the notes after them.", "structure": {"cell": {"a": 9.755, "b": 4.573, "c": 5.539, "beta": 122.79}, "sites": [["Zr", "2a", 0, 0, 0], ["Ti", "4i", 0.3004, 0, 0.6612], ["Ti", "4i", 0.3435, 0, 0.1862], ["Rh", "2c", 0, 0, 0.5]], "relaxed_in": "r²SCAN", "starting_structure": "a calculated one from the Alexandria database"}, "values": {"magnetic_order": "antiferromagnetic", "kind_of_order_is_decided_in_this_method": false, "net_moment_μB_per_formula_unit": 0.0, "site_moments_μB": {"Ti1": [0.25, -0.25], "Ti2": [0.29, -0.29]}, "list_of_orders": [{"order": "the ground state's order (spins opposed in all of the Ti1–Ti1 pairs at 2.73 Å and all of the Ti1–Ti2 pairs at 3.12 Å)", "energy_meV_per_magnetic_atom": -1.6}, {"order": "spins opposed in all of the Ti1–Ti1 pairs at 2.73 Å and none of the Ti1–Ti2 pairs at 3.12 Å (0.2 μB on only half of the Ti)", "energy_meV_per_magnetic_atom": -0.4}, {"order": "no moments", "energy_meV_per_magnetic_atom": 0}]}, "ground_state": {"method": "r²SCAN", "program": "dft", "energy_above_hull_meV_per_atom": 67}, "notes_on_the_results": {"notes": ["By their coarse meshes of k-points, the list's energies can be several meV off.", "The magnetic order is undecided, since the lowest states are too close to rank with confidence. The values are for one of them. Spins are parallel out to 2.70 Å, and opposed in all of the Ti1–Ti1 pairs at 2.74 Å and in none of the Ti1–Ti2 pairs at 2.88 Å. The spins form alternating (110) layers, 1.4 to 2.6 Å apart. DFT often gives a metal weak moments that the real one lacks, so this one's may not be real.", "This is the lowest state found from 13 collinear starts. The list's distances and energies, per Ti, are from rougher runs with fewer k-points, on the structure relaxed from parallel spins. With the two compared states relaxed and with the full k-points, this state lies 2.2 meV per Ti below the state without moments."]}}